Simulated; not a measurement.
{"title": "On β-ZrF₄(100) with one added ZrF₄ unit, one Zr atom takes 1 dmae in exchange for the surface's halide", "sort": "ligand exchange", "process": "A model of a step in thermal atomic layer etching. Materials and reagents are varied systematically, so this pair needn't be a known or workable etch.", "surface": "β-ZrF₄(100) with one added ZrF₄ unit. The reacting atom is the added Zr. As prepared it has 6 F as neighbours, of which 2 F are terminal. But the starting surface here is a rebuilt form that a search found, 0.06 eV below the prepared one in r²SCAN+rVV10, in which the Zr atom has 6 F as neighbours.", "notation": "Each energy is that of its equation's right side less the left, so it's negative where energy is released. What isn't in square brackets is a gas. dmae is 2-dimethylaminoethoxide.", "series": [{"series": "On fluorides and fluorinated surfaces, a metal atom takes 1 dmae in exchange for the surface's halide", "what_changes": "the surface", "here": "β-ZrF₄(100) with one added ZrF₄ unit"}, {"series": "On β-ZrF₄(100) with one added ZrF₄ unit, one Zr atom takes 1 of an anionic ligand in exchange for the surface's halide", "what_changes": "the ligand", "here": "dmae"}, {"series": "On β-ZrF₄(100) with one added ZrF₄ unit, one Zr atom takes one dmae after another", "what_changes": "their number", "here": 1}], "method": {"slab": "The slab was cut from the crystal, at r²SCAN+rVV10's lattice, as a stoichiometric and nonpolar one whose ending the learned potential PET-MAD chose. Both its sides were relaxed in r²SCAN+rVV10 before its lowest atoms were held. One formula unit was then put on top, in the lowest place that the potential found, as a model of a rough surface. A search with that potential then led to a lower form of its top, which DFT confirmed and relaxed. For this record DFT relaxed all but the 54 held atoms of the slab's 165 (Zr₃₃F₁₃₂), in a periodic cell of 12.59 by 12.59 Å at 75° (1.54 nm²) that is 35 Å high.", "dft": "Plane-wave PAW DFT in our DFT code, with a cutoff of 570 eV (around which the plane waves fade out), the Γ point alone, Gaussian smearing of 0.02 eV and a dipole correction. Each gas is one molecule in a box, at the same cutoff. Structures were converged on r²SCAN+rVV10's own forces, to 0.03 eV/Å unless a doubt says otherwise, by our optimiser, in which a learned potential only chooses the next point. Each energy is then a single point with a search for lower electronic states, magnetic ones included. The values in HSE06-D3(BJ), rev-vdW-DF2, RPBE and ωB97M-V are such single points on r²SCAN+rVV10's structures, and not those methods' own minima or saddles. RPBE has no dispersion term, so can put a state that dispersion binds, as it does a large adsorbed molecule, far too high.", "search": "Each changed surface was searched with the potential PET-MAD-S 1.6, learned from r²SCAN without spin, with D3(BJ) added, in 240 to 480 relaxations from random starts, short hot dynamics, ligands placed anew and hops of anions. Only forms in which every ligand is whole and bonded to the reacting atom, and no other metal atom has moved by over 1.6 Å, were counted. Those counts include a deeper search, from new starts and with more moves of anions, for the surface without its Zr atom and 4 F. The vacancy was also searched without the limit on moves, which gained 0.1 eV at most. More starts were then made from these states' forms and their relatives' (with other ligands, or more or fewer, on this slab or a like one), and most were first relaxed and ranked with a second learned potential. Such a start led DFT to the given form of [the starting surface]. This record's counts and times leave out that ranking, and the starts that weren't kept. Molecules' shapes and spins were searched with the learned potential OrbMol-v2. DFT relaxed the lowest one or few of each, and its own lowest is given. A lower form may exist.", "crystal": "The bulk crystal is ZrF₄ in the space group C2/c, relaxed in r²SCAN+rVV10, with a 3×3×4 mesh of k-points."}, "known_errors": ["This sort missed our check against the temperatures at which chlorosilanes and TiCl₄ begin to etch fluoride powders, which tests only an order. Over 17 cases, the energy of an atom's whole removal from one flat face in r²SCAN+rVV10 put 28 of 38 like pairs (74%) in the measured order, where the mark was 75% and chance gives 50%. Those cases rest on seven slabs, and no other ligand or sort of surface was tested.", "A search with twice the effort and another seed led DFT to a form of one of the changed surfaces over 0.1 eV lower in 11 of 46 repeated cases (by up to 1.33 eV). Those repeats were made without any deeper search. On halides, slabs with 1.5 to 2.1 times the atoms changed 12 cases' energies by 0.076 eV on average (2.1% of their mean size), and by at most 0.22. VASP, on the same structures and where it found the same total moments, changed 26 cases' energies by 0.035 eV on average (1.3% of their mean size), and by at most 0.18. A finer k-mesh changed 24 cases' energies by 0.007 eV on average (0.2% of their mean size), and by at most 0.08.", "With two or more ligands on the atom, one search alone can miss a far lower form. ", "Molecules and crystals passed our check of the changes between like cases, against measured or tabulated enthalpies, which include the vibrations that these energies lack. r²SCAN+rVV10's mean errors, with their shares of the enthalpies' mean size, were 0.17 eV (5%) for 19 sublimations of halides, 0.10 eV (9%) for 13 gaseous dimers and adducts, 0.31 eV (33%) for 9 gas reactions that each exchange two to four F for Cl (half of it from InF₃ alone) and 0.33 eV (35%) for 4 reactions that form gaseous acetylacetonates. In the first two groups its values mostly lie above the enthalpies. On r²SCAN+rVV10's structures the four shares were 4, 8, 50 and 52% in HSE06-D3(BJ); 11, 10, 39 and 46% in rev-vdW-DF2; 43, 42, 41 and 53% in RPBE; 4, 5, 35 and 24% in ωB97M-V.", "Energies are electronic ones, extrapolated to no smearing, with no zero-point, thermal or entropy terms and no spin–orbit coupling. They hold for this slab and coverage, and the slab's size wasn't varied for this case.", "These are differences between minima. No barrier was calculated, nor any decomposition of the ligands, and each gas is the one written molecule, though some would condense or form larger ones."], "values": [{"quantity": "energy to take up the last ligand from its acid", "definition": "[the starting surface] + Hdmae → [the surface with 1 dmae on its Zr atom and 1 F fewer] + HF", "eV": {"r²SCAN+rVV10": -1.07, "HSE06-D3(BJ)": -1.24, "rev-vdW-DF2": -1.24, "RPBE": -1.05, "ωB97M-V": -1.09}, "agreement": "The 4 methods with dispersion agree on the sign, and span 0.17 eV, or 16% of r²SCAN+rVV10's value. RPBE, without dispersion, has the same sign as r²SCAN+rVV10."}, {"quantity": "energy for the atom to leave with its ligands", "definition": "[the surface with 1 dmae on its Zr atom and 1 F fewer] → [the surface without its Zr atom and 4 F] + ZrF₃(dmae)", "eV": {"r²SCAN+rVV10": 2.88, "HSE06-D3(BJ)": 2.53, "rev-vdW-DF2": 2.25, "RPBE": 0.36, "ωB97M-V": 2.9}, "agreement": "The 4 methods with dispersion agree on the sign, and span 0.65 eV, or 23% of r²SCAN+rVV10's value. RPBE, without dispersion, has the same sign as r²SCAN+rVV10."}, {"quantity": "energy for the atom to leave as its plain halide", "definition": "[the starting surface] → [the surface without its Zr atom and 4 F] + ZrF₄", "eV": {"r²SCAN+rVV10": 2.1, "HSE06-D3(BJ)": 1.54, "rev-vdW-DF2": 1.21, "RPBE": -0.87, "ωB97M-V": 2.12}, "agreement": "The 4 methods with dispersion agree on the sign, and span 0.91 eV, or 43% of r²SCAN+rVV10's value. RPBE, without dispersion, has the opposite sign to r²SCAN+rVV10."}, {"quantity": "energy of the whole removal from this site", "definition": "[the starting surface] + Hdmae → [the surface without its Zr atom and 4 F] + ZrF₃(dmae) + HF", "eV": {"r²SCAN+rVV10": 1.81, "HSE06-D3(BJ)": 1.29, "rev-vdW-DF2": 1.01, "RPBE": -0.69, "ωB97M-V": 1.81}, "agreement": "The 4 methods with dispersion agree on the sign, and span 0.80 eV, or 44% of r²SCAN+rVV10's value. RPBE, without dispersion, has the opposite sign to r²SCAN+rVV10."}, {"quantity": "energy of the whole removal from the bulk crystal", "definition": "[one Zr atom's share of the bulk crystal] + Hdmae → ZrF₃(dmae) + HF", "eV": {"r²SCAN+rVV10": 2.3, "HSE06-D3(BJ)": 2.04, "rev-vdW-DF2": 1.69, "RPBE": 0.56, "ωB97M-V": 2.31}, "agreement": "The 4 methods with dispersion agree on the sign, and span 0.62 eV, or 27% of r²SCAN+rVV10's value. RPBE, without dispersion, has the same sign as r²SCAN+rVV10."}], "notes": ["HSE06-D3(BJ), rev-vdW-DF2 and above all RPBE put the prepared surface below the rebuilt one, which shifts their values wherever only one side is rebuilt."], "states": {"about": "All of these are r²SCAN+rVV10's, unless a key names another method. An atom's number is its place in the cell, and a bonded neighbour is any atom within about 1.3 times the sum of the covalent radii. A slab's gap and edges are those of the whole thin slab at its k-points, surface states and underside included, so they aren't the material's own. Where a molecule has no bound empty level, its LUMO is a state of its box. The dipole is the whole cell's, and is positive where its positive end is on top. Numbers differ from state to state. Positions are those of the reacting atom, its ligands and their bonded neighbours, or of the atoms around a vacancy, with the vacuum along +z.", "each": [{"state": "the starting surface", "formula": "Zr₃₃F₁₃₂", "other_starts_relaxed_by_dft_lie_higher_by_eV": [0.06], "bonded_neighbours_Å": {"Zr161": "F164 1.88, F146 2.00, F165 2.04, F162 2.07, F141 2.07, F163 2.08"}, "bonds_that_tie_it_to_the_surface_Å": {"Zr161": [2.0, 2.04, 2.07, 2.07, 2.08]}, "bader_charges_e": {"Zr161": 2.88}, "gap_eV": {"r²SCAN+rVV10": 5.35, "HSE06-D3(BJ)": 6.89}, "band_edges_from_the_vacuum_eV": {"r²SCAN+rVV10": {"highest_filled": -10.2, "lowest_empty": -4.84}, "HSE06-D3(BJ)": {"highest_filled": -11.37, "lowest_empty": -4.48}}, "dipole_e_Å": 0.36, "positions_Å": "F141 9.02 8.54 17.37; F146 10.94 7.50 18.76; Zr161 9.47 8.69 19.39; F162 7.69 9.72 19.18; F163 10.50 10.39 18.79; F164 9.75 8.88 21.24; F165 8.31 7.00 19.41"}, {"state": "the surface with 1 dmae on its Zr atom and 1 F fewer", "formula": "Zr₃₃C₄H₁₀NOF₁₃₁", "other_starts_relaxed_by_dft_lie_higher_by_eV": [0.11, 0.2, 0.31], "bonded_neighbours_Å": {"Zr160": "F161 1.90, F163 1.91, F146 2.05, F164 2.15, O165 2.17, N168 2.35"}, "bonds_that_tie_it_to_the_surface_Å": {"Zr160": [2.05, 2.15]}, "ligands'_bonds_to_metal_atoms_Å": ["dmae: O165–Zr26 2.14, O165–Zr160 2.17, N168–Zr160 2.35"], "rise_from_its_starting_place_Å": 0.66, "bader_charges_e": {"Zr160": 2.76, "O165": -1.22, "N168": -1.11, "sum over the ligands": -0.46}, "gap_eV": {"r²SCAN+rVV10": 3.98, "HSE06-D3(BJ)": 5.1}, "band_edges_from_the_vacuum_eV": {"r²SCAN+rVV10": {"highest_filled": -7.78, "lowest_empty": -3.8}, "HSE06-D3(BJ)": {"highest_filled": -8.54, "lowest_empty": -3.44}}, "dipole_e_Å": 1.25, "positions_Å": "Zr26 12.33 7.19 17.04; F146 10.37 7.52 18.00; Zr160 10.41 7.39 20.04; F161 9.68 9.07 20.54; F163 10.25 5.94 21.27; F164 8.42 6.83 19.47; O165 12.39 7.16 19.18; C166 13.57 7.10 20.01; C167 13.11 7.14 21.45; N168 12.02 8.11 21.61; C169 12.47 9.49 21.30; C170 11.48 8.08 22.98; H171 14.12 6.19 19.82; H172 14.22 7.95 19.76; H173 12.72 6.16 21.74; H174 13.95 7.39 22.11; H175 12.78 9.57 20.26; H176 11.65 10.18 21.46; H177 13.32 9.76 21.93; H178 11.17 7.06 23.23; H179 12.25 8.41 23.69; H180 10.63 8.75 23.05"}, {"state": "Hdmae", "formula": "C₄H₁₁NO", "bonded_neighbours_Å": {"H1": "O2 0.97"}, "bader_charges_e": {"H1": 0.57, "O2": -1.14, "N5": -1.05}}, {"state": "HF", "formula": "HF", "bonded_neighbours_Å": {"H1": "F2 0.92"}, "bader_charges_e": {"H1": 0.72, "F2": -0.72}}, {"state": "the surface without its Zr atom and 4 F", "formula": "Zr₃₂F₁₂₈", "other_starts_relaxed_by_dft_lie_higher_by_eV": [0.28], "bonded_neighbours_Å": {"F141": "Zr21 1.88", "F160": "Zr23 1.87", "Zr21": "F141 1.88, F142 1.91, F114 2.12, F111 2.14, F127 2.17, F110 2.21, F128 2.25", "Zr30": "F147 1.87, F128 2.02, F117 2.04, F134 2.04, F139 2.05, F109 2.12", "Zr26": "F148 1.87, F118 2.07, F122 2.08, F120 2.08, F125 2.10, F126 2.15, F121 2.20", "Zr22": "8 F at 2.07 to 2.14"}, "gap_eV": {"r²SCAN+rVV10": 5.56, "HSE06-D3(BJ)": 7.06}, "dipole_e_Å": 0.02, "positions_Å": "Zr21 5.99 9.62 17.95; Zr22 8.85 8.41 15.14; Zr26 12.36 7.21 17.04; Zr30 7.30 5.73 17.91; F141 6.92 10.15 19.50; F160 11.33 11.30 18.92"}, {"state": "ZrF₃(dmae)", "formula": "ZrC₄H₁₀NOF₃", "bonded_neighbours_Å": {"Zr1": "F2 1.92, F4 1.93, F3 1.93, O5 1.96, N8 2.49"}, "bader_charges_e": {"Zr1": 2.71, "F2": -0.72, "F3": -0.72, "F4": -0.72, "O5": -1.2, "N8": -1.09}, "homo_lumo_gap_eV": {"r²SCAN+rVV10": 5.92, "HSE06-D3(BJ)": 7.07}, "positions_Å": "Zr1 7.71 7.67 9.04; F2 6.74 6.15 8.37; F3 6.39 8.53 10.14; F4 9.18 6.89 10.01; O5 8.24 8.50 7.34; C6 9.13 9.57 7.14; C7 9.88 9.83 8.44; N8 8.93 9.77 9.57; C9 9.65 9.76 10.85; C10 8.01 10.91 9.54; H11 8.58 10.46 6.82; H12 9.85 9.33 6.35; H13 10.42 10.79 8.42; H14 10.62 9.03 8.60; H15 8.92 9.65 11.66; H16 10.33 8.91 10.88; H17 10.21 10.69 11.00; H18 7.33 10.85 10.38; H19 8.56 11.86 9.58; H20 7.41 10.89 8.63"}, {"state": "ZrF₄", "formula": "ZrF₄", "bonded_neighbours_Å": {"Zr1": "F5 1.90, F3 1.90, F2 1.90, F4 1.90"}, "bader_charges_e": {"Zr1": 2.75, "F5": -0.69}}]}, "run_times": ["r²SCAN+rVV10 relaxation in our DFT code, with the learned potential PET-MAD choosing the steps, 10 runs (160 to 180 atoms): 61 to 212 s each on 16 vCPUs (AMD EPYC, AMD EPYC 9755, Intel Xeon).", "r²SCAN+rVV10 single point in our DFT code, with a search for lower electronic states, 10 runs (160 to 180 atoms): 142 to 433 s each on 16 vCPUs (AMD EPYC, AMD EPYC 9755, Intel Xeon, Intel Xeon 6975P-C).", "search for low forms with the learned potential PET-MAD and D3(BJ), 5 runs (160 to 180 atoms): 2,609 to 6,560 s each on 16 vCPUs (AMD EPYC, Intel Xeon).", "search for low forms with the learned potential PET-MAD and D3(BJ) (165 atoms): 3,458 s on 32 vCPUs (AMD EPYC).", "rev-vdW-DF2 single point in our DFT code, with a search for lower electronic states, 4 runs (160 to 180 atoms): 96 to 187 s each on 16 vCPUs (AMD EPYC, AMD EPYC 9755, Intel Xeon).", "RPBE single point in our DFT code, with a search for lower electronic states, 4 runs (160 to 180 atoms): 77 to 146 s each on 16 vCPUs (AMD EPYC, AMD EPYC 9755).", "HSE06-D3(BJ) single point in our DFT code, with a search for lower electronic states, 2 runs (165 to 180 atoms): 23 to 30 s each on one H100.", "ωB97M-V single point in our DFT code, with a search for lower electronic states, 2 runs (165 to 180 atoms): 79 to 91 s each on one H100.", "search for a molecule's low forms with the learned potential OrbMol-v2, 4 runs (2 to 20 atoms): 13 to 43 s each on 8 vCPUs (AMD EPYC, Intel Xeon).", "r²SCAN+rVV10 relaxation of a molecule in our DFT code, with the learned potential OrbMol-v2 choosing the steps, 4 runs (2 to 20 atoms): 12 to 86 s each on 16 vCPUs (AMD EPYC, Intel Xeon).", "r²SCAN+rVV10 single point of a molecule in our DFT code, with a search for lower electronic states, 3 runs (2 to 17 atoms): 32 to 51 s each on 8 vCPUs (AMD EPYC).", "rev-vdW-DF2 single point of a molecule in our DFT code, with a search for lower electronic states, 3 runs (2 to 17 atoms): 18 to 31 s each on 8 vCPUs (AMD EPYC).", "RPBE single point of a molecule in our DFT code, with a search for lower electronic states, 3 runs (2 to 17 atoms): 9 to 18 s each on 8 vCPUs (AMD EPYC).", "HSE06-D3(BJ) single point of a molecule in our DFT code, with a search for lower electronic states, 2 runs (5 to 17 atoms): 12 to 17 s each on one H200.", "ωB97M-V single point of a molecule in our DFT code, with a search for lower electronic states, 2 runs (5 to 17 atoms): 14 to 19 s each on one H200.", "HSE06-D3(BJ) single point of a molecule in our DFT code, with a search for lower electronic states (2 atoms): 19 s on 8 vCPUs (AMD EPYC).", "ωB97M-V single point of a molecule in our DFT code, with a search for lower electronic states (2 atoms): 66 s on 8 vCPUs (AMD EPYC).", "HSE06-D3(BJ) single point in our DFT code, with a search for lower electronic states, 2 runs (160 atoms): 21 to 22 s each on one H200.", "ωB97M-V single point in our DFT code, with a search for lower electronic states, 2 runs (160 atoms): 59 to 61 s each on one H200.", "r²SCAN+rVV10 single point of a molecule in our DFT code, with a search for lower electronic states (20 atoms): 113 s on 16 vCPUs (Intel Xeon).", "rev-vdW-DF2 single point of a molecule in our DFT code, with a search for lower electronic states (20 atoms): 142 s on 16 vCPUs (Intel Xeon).", "RPBE single point of a molecule in our DFT code, with a search for lower electronic states (20 atoms): 18 s on 16 vCPUs (AMD EPYC).", "HSE06-D3(BJ) single point of a molecule in our DFT code, with a search for lower electronic states (20 atoms): 148 s on 16 vCPUs (Intel Xeon).", "ωB97M-V single point of a molecule in our DFT code, with a search for lower electronic states (20 atoms): 327 s on 16 vCPUs (Intel Xeon).", "r²SCAN+rVV10 single point of the bulk crystal in our DFT code, with a search for lower electronic states (30 atoms): 18 s on 16 vCPUs (AMD EPYC).", "rev-vdW-DF2 single point of the bulk crystal in our DFT code, with a search for lower electronic states (30 atoms): 11 s on 16 vCPUs (AMD EPYC).", "RPBE single point of the bulk crystal in our DFT code, with a search for lower electronic states (30 atoms): 10 s on 16 vCPUs (AMD EPYC).", "HSE06-D3(BJ) single point of the bulk crystal in our DFT code, with a search for lower electronic states (30 atoms): 23 s on one H200.", "ωB97M-V single point of the bulk crystal in our DFT code, with a search for lower electronic states (30 atoms): 36 s on one H200."]}